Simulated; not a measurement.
{"formula": "Sc5O", "space_group": "C2/c", "property": "electric field gradients and quadrupole couplings", "method": {"name": "r²SCAN", "program": "dft", "known_error": "In our tests on 74 crystals, none a known magnet or with a U, 83 quadrupole couplings lay typically 10% from the measured ones, but small ones can be far off, and in four salts with nearly degenerate d orbitals Fe's Mössbauer splittings were mostly 1.6 to 3 times too large."}, "notes": ["The gradients are for atoms at rest. Vzz is the tensor's principal value of largest size. A coupling is the size of eQVzz/h, for the isotope's tabulated quadrupole moment Q (Stone, IAEA, INDC(NDS)-0833, 2021). A site's number counts its element's sites in the structure's order.", "The gradients are those of the magnetic state, whose order, uneven filling of the orbitals or slight distortion can give a site a gradient or an asymmetry that the structure's symmetry forbids. Where it makes a site's atoms differ, the largest is given. An NQR line leaves out the hyperfine field of that order, which would split it."], "caution": "Some of these results are doubtful; see the notes after them.", "values": {"sites": {"Sc1": {"Vzz_1e21_V_per_m2": 3.35, "asymmetry": 0.92, "Vzz_axis": "at 88° to its shortest bond (to O)", "isotope": "45Sc", "quadrupole_coupling_size_MHz": 17.8, "highest_NQR_line_MHz": 3.48}, "Sc2": {"Vzz_1e21_V_per_m2": 1.97, "asymmetry": 0.29, "Vzz_axis": "at 65° to its shortest bond (to O)", "isotope": "45Sc", "quadrupole_coupling_size_MHz": 10.5, "highest_NQR_line_MHz": 2.23}, "Sc3": {"Vzz_1e21_V_per_m2": -3.36, "asymmetry": 0.84, "Vzz_axis": "towards a neighbouring O", "isotope": "45Sc", "quadrupole_coupling_size_MHz": 17.9, "highest_NQR_line_MHz": 3.54}, "O": {"Vzz_1e21_V_per_m2": 1.25, "asymmetry": 0.88, "isotope": "17O", "quadrupole_coupling_size_MHz": 0.774, "highest_NQR_line_MHz": 0.209}}}, "structure": {"cell": {"a": 8.593, "b": 7.701, "c": 8.46, "beta": 119.12}, "sites": [["Sc", "4e", 0, 0.0614, 0.25], ["Sc", "8f", 0.0366, 0.2875, 0.9598], ["Sc", "8f", 0.2098, 0.4331, 0.3473], ["O", "4a", 0, 0, 0]], "relaxed_in": "r²SCAN", "starting_structure": "a calculated one from the Alexandria database"}, "ground_state": {"method": "r²SCAN", "program": "dft", "energy_above_hull_meV_per_atom": 92, "magnetic_order": "ferromagnetic", "kind_of_order_is_decided_in_this_method": false}, "notes_on_the_results": {"notes": ["At O, a coarser mesh of k-points may change the gradient by up to a quarter, or by 0.04 × 10²¹ V/m² where it is small.", "Where the asymmetry is near 1, Vzz's sign and axis say little.", "The remaining notes are on the crystal's structure and ground state.", "The magnetic order is undecided, since a rougher run with opposed spins, which are slight within the atomic spheres, ended near or below parallel spins and wasn't followed up. DFT often gives a metal weak moments that the real one lacks, so this one's may not be real."]}, "run_times": {"this_property": ["r²SCAN single point with electric field gradients, 2 runs (12 atoms, spin-polarised): 43 s (384 k-points) and 1.7 min (968 k-points) on 16 vCPUs (AMD EPYC)."]}}